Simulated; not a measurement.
{"formula": "Rb3Cd4F12", "space_group": "Im-3m", "property": "plasma frequency and Fermi velocity", "method": {"name": "r²SCAN", "program": "The DFT code and BoltzTraP2 26.3.1", "known_error": "In our tests on 28 metals, its plasma frequencies missed the measured ones by 13% in the median and were mostly too high, most of all in the magnets Fe and FeSn, at 1.7 and 2.6 times the measured."}, "notes": ["BoltzTraP2 interpolated the bands from 35 irreducible k-points. The sums over the Fermi surface are at 300 K, without spin–orbit coupling. The plasma frequency is Drude's, unscreened. All electrons are taken to have one mean free path λ, which isn't calculated. Correlations that make electrons heavier are left out."], "caution": "The crystal's structure or ground state is in some doubt; see the notes after the results.", "values": {"plasma_frequency_eV": 1.81, "rms_fermi_velocity_1e5_m_per_s": 2.63, "resistivity_times_mean_free_path_1e-16_ohm_m2": 39.9}, "structure": {"cell": {"a": 8.726}, "sites": [["Rb", "6b", 0, 0.5, 0.5], ["Cd", "8c", 0.25, 0.25, 0.25], ["F", "24h", 0, 0.2597, 0.2597]], "relaxed_in": "r²SCAN", "starting_structure": "a calculated one from the Alexandria database"}, "ground_state": {"method": "r²SCAN", "program": "dft", "energy_above_hull_meV_per_atom": 10, "magnetic_order": "none"}, "notes_on_the_results": {"notes": ["On their own k-mesh, these sums have 0.32 states per eV and atom at the Fermi level.", "The remaining notes are on the crystal's structure and ground state.", "By the formula's charges, its anions' p bands have holes, which r²SCAN tends to spread too far. A real crystal would probably trap those, on single anions or between two, and so have a gap."]}, "run_times": {"this_property": ["r²SCAN single point with band energies (19 atoms, 6×6×6 k-mesh, bands at 16 k-points): 19 s on 4 vCPUs (Intel Xeon).", "r²SCAN single point with band energies, 2 runs (19 atoms, 6×6×6 k-mesh): 14 s (bands at 35 k-points) and 37 s (bands at 320 k-points) on 16 vCPUs (Intel Xeon).", "BoltzTraP2, band interpolation and Boltzmann transport, 2 runs (19 atoms, 3 bands): 2 s (16 irreducible k-points) and 2 s (35 irreducible k-points) on 4 vCPUs (AMD EPYC).", "Together these used 15 vCPU-minutes."]}}